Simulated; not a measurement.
{"formula": "Rh3IrZn4", "space_group": "P4/mmm", "property": "relaxed structure and formation energy", "method": {"name": "r²SCAN", "program": "dft", "known_error": "On alloys and other crystals with few anions or none in our tests, it missed measured formation enthalpies by 0.05 eV per atom and volumes by 1.5% on average. Its competing phases and elements may have used any of our builds. Put on one zero, their energies agreed within 0.13 meV per atom in nine of ten, but about one magnetic run in fifty ended in another state."}, "notes": ["A learned potential took the relaxation's first steps, and DFT finished it. No distortion of lower symmetry was looked for, except any that an order of spins or orbitals brings, so the crystal may be unstable against one.", "The values with spin–orbit coupling rest on a further run, with no atom moved. All the others leave it out.", "The hull is built from a list of measured and predicted phases of these elements, in the same method. Most of those were relaxed by a learned potential and then loosely by DFT, which in a few left the potential's cell as it was.", "In our tests the cohesive energies of 22 transition metals missed by 0.4 eV per atom on average, and a compound carries its elements' errors in proportion.", "The states at the Fermi level are averaged over about 0.1 eV.", "A label such as Rh1 counts that element's sites, in the structure's order.", "The formation energy is relative to fcc Rh, fcc Ir and hcp Zn.", "Our list of phases has no other structure of this formula, so none was compared."], "structure": {"cell": {"a": 2.988, "c": 11.969}, "sites": [["Rh", "1a", 0, 0, 0], ["Rh", "2g", 0, 0, 0.2493], ["Ir", "1b", 0, 0, 0.5], ["Zn", "2h", 0.5, 0.5, 0.1245], ["Zn", "2h", 0.5, 0.5, 0.3734]], "relaxed_in": "r²SCAN", "before_relaxation": {"source": "a calculated one from the Alexandria database", "space_group": "P4/mmm", "cell": {"a": 3.024, "c": 12.121}, "sites": [["Rh", "1a", 0, 0, 0], ["Rh", "2g", 0, 0, 0.2496], ["Ir", "1b", 0, 0, 0.5], ["Zn", "2h", 0.5, 0.5, 0.1246], ["Zn", "2h", 0.5, 0.5, 0.3739]]}}, "values": {"formation_energy_eV_per_atom": -0.37, "energy_above_hull_meV_per_atom": 24, "cohesive_energy_eV_per_atom": 4.04, "band_gap_eV": 0.0, "states_at_fermi_level_per_eV_per_atom": 0.55, "unenhanced_sommerfeld_coefficient_mJ_per_K2_per_mol_of_atoms": 1.28, "density_g_per_cm3": 11.85, "volume_Å3_per_atom": 13.36, "magnetic_order": "none", "formation_energy_with_spin_orbit_eV_per_atom": -0.365, "band_gap_with_spin_orbit_eV": 0.0, "states_at_fermi_level_with_spin_orbit_per_eV_per_atom": 0.56, "dimensions_of_bonding": 3, "is_polar": false, "nearest_neighbours_Å": {"Rh–Zn": 2.58, "Ir–Zn": 2.6}, "neighbours": {"Rh1": "8 Zn at 2.59 Å and 6 Rh (2 at 2.98 and 4 at 2.99 Å)", "Rh2": "8 Zn (4 at 2.58 and 4 at 2.59 Å), 5 Rh (1 at 2.98 and 4 at 2.99 Å) and 1 Ir at 3.00 Å", "Ir": "8 Zn at 2.60 Å, 4 Ir at 2.99 Å and 2 Rh at 3.00 Å", "Zn1": "8 Rh at 2.59 Å and 6 Zn (2 at 2.98 and 4 at 2.99 Å)", "Zn2": "4 Rh at 2.58 Å, 4 Ir at 2.60 Å and 6 Zn (1 at 2.98, 4 at 2.99 and 1 at 3.03 Å)"}, "lowest_mixture_of_other_formulas": [{"formula": "Rh3Zn4", "space_group": "R-3", "share_of_atoms": 0.875, "formation_energy_eV_per_atom": -0.451, "structure_is_from": "Alexandria"}, {"formula": "Ir", "share_of_atoms": 0.125}], "energy_above_that_mixture_meV_per_atom": 24}, "notes_on_the_results": {"notes": ["No lower state came from starting with parallel or opposed spins."]}, "run_times": {"relaxation_and_ground_state": ["The learned potential PET-MAD, first guess at the structure, which DFT may not use (8 atoms): 11 s on 4 vCPUs (AMD EPYC).", "r²SCAN single point, 9 runs: from 8 s (8 atoms, 288 k-points, light settings) to 29 s (16 atoms, 144 k-points, spin-polarised, light settings) on 4 vCPUs (AMD EPYC), summing to 2.4 min.", "r²SCAN single point (16 atoms, 144 k-points, spin-polarised, light settings): 15 s on 16 vCPUs (AMD EPYC).", "r²SCAN relaxation (8 atoms, 392 k-points, 4 steps): 16 s on 4 vCPUs (AMD EPYC).", "r²SCAN single point with band energies (8 atoms, 392 k-points, bands at 207 k-points): 26 s on 4 vCPUs (AMD EPYC).", "r²SCAN single point with density of states (8 atoms, 200 k-points, 1,600-point k-mesh for the density of states): 17 s on 4 vCPUs (AMD EPYC).", "r²SCAN+SOC single point with density of states (8 atoms, 200 k-points, 1,600-point k-mesh for the density of states): 22 s on 16 vCPUs (AMD EPYC).", "Together these used 24 vCPU-minutes."]}}